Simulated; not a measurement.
{"formula": "C5H5Br3GaN", "space_group": "P2_1/c", "property": "spin–orbit splittings at the band edges", "method": {"name": "r²SCAN with spin–orbit coupling", "program": "dft", "known_error": "In our tests on 11 semiconductors with no atom heavier than tellurium, r²SCAN's split-off energies were typically 5% under the measured ones (in Carrier and Wei, arXiv:cond-mat/0403409), while its gaps are usually too narrow, and its spin splittings have had only one test against measurement (Sakano et al., arXiv:1205.3005)."}, "notes": ["The bands, and so the gap, were made self-consistent with spin–orbit coupling, with no atom moved.", "The crystal has an inversion, which with time reversal keeps every level twofold, so no band's spins are split.", "Coordinates of k are in the reciprocal axes of the conventional cell.", "The remaining notes are on the crystal's structure and ground state.", "In a crystal of molecules, the gap in r²SCAN+rVV10 was typically 35 to 45% narrower than by G₀W₀ in our tests."], "structure": {"cell": {"a": 6.628, "b": 16.055, "c": 10.112, "beta": 116.76}, "sites": [["N", "4e", 0.2312, 0.1955, 0.2218], ["H", "4e", 0.1041, 0.7127, 0.4283], ["H", "4e", 0.1052, 0.5381, 0.7134], ["H", "4e", 0.2002, 0.5625, 0.4365], ["H", "4e", 0.4373, 0.6689, 0.13], ["H", "4e", 0.4958, 0.0165, 0.3699], ["Ga", "4e", 0.3097, 0.1857, 0.7193], ["C", "4e", 0.0214, 0.167, 0.1371], ["C", "4e", 0.0292, 0.5833, 0.3676], ["C", "4e", 0.1411, 0.0278, 0.2162], ["C", "4e", 0.3577, 0.0578, 0.3034], ["C", "4e", 0.3969, 0.1422, 0.3045], ["Br", "4e", 0.0305, 0.1243, 0.5112], ["Br", "4e", 0.3418, 0.1248, 0.9355], ["Br", "4e", 0.3415, 0.6876, 0.7827]], "relaxed_in": "r²SCAN+rVV10", "starting_structure": "a measured one from the Crystallography Open Database"}, "values": {"r²SCAN_gap_without_the_coupling_eV": 3.93, "r²SCAN_gap_with_the_coupling_eV": 3.86, "valence_top_at": "near k = (0.5, 0, −0.17)", "conduction_bottom_at": "zone-boundary point k = (0.5, 0, 0)", "valence_spin_splitting_meV": 0, "valence_spin_splitting_coefficient_α_eV_Å": 0, "conduction_spin_splitting_meV": 0, "conduction_spin_splitting_coefficient_α_eV_Å": 0}, "ground_state": {"method": "r²SCAN+rVV10", "program": "dft", "energy_above_hull_meV_per_atom": 138, "magnetic_order": "none"}, "notes_on_the_results": {"notes": ["Without the coupling, neither edge is a threefold level that lies clear of the other bands, so no split-off energy is given."]}, "run_times": {"this_property": ["r²SCAN single point, 2 runs (60 atoms): 8 s (12 k-points) and 34 s (40 k-points) on 16 vCPUs.", "r²SCAN single point with band energies, 3 runs (60 atoms, 12 k-points): from 12 s (bands at 20 k-points) to 26 s (bands at 42 k-points) on 16 vCPUs (AMD EPYC), summing to 57 s.", "r²SCAN+SOC single point with band energies (60 atoms, 12 k-points, with a search for the band edges over many further k-points): 29 s on 16 vCPUs (AMD EPYC).", "Together these used 34 vCPU-minutes."]}}